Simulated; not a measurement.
{"formula": "Mg14ZnFeO16", "space_group": "P4/mmm", "property": "magnetic ordering temperature, exchange couplings and magnons", "method": {"name": "r²SCAN linear response, with a classical Monte Carlo", "program": "The DFT code and UppASD 6.0.2"}, "notes": ["The spins are turned slightly, with all the electrons free to relax, and the energy is mapped on E = −Σ J e·e over pairs of unit vectors, so a positive J favours parallel spins.", "The magnons are from linear spin-wave theory without anisotropy.", "The response leaves out the U with which the crystal was relaxed.", "The Curie–Weiss temperature is much rougher than an ordering temperature, and can have the wrong sign where couplings compete.", "A coupling's neighbours are the number of such pairs that an atom of its first site has, on average.", "With the same couplings, quantum spins S would have mean-field and Curie–Weiss temperatures (S + 1)/S times as large as these classical ones.", "The remaining notes are on the crystal's structure and ground state.", "In our tests on oxides, the gap in r²SCAN with a U missed measured ones by 0.5 eV on average, and was about as often too wide as too narrow.", "r²SCAN+U can choose the wrong magnetic order, or give one to a crystal that really has none."], "caution": "Some of these results are doubtful; see the notes after them.", "values": {"neel_temperature_K": null, "mean_field_temperature_K": 203, "curie_weiss_temperature_K": -194, "model_keeps_the_order": true, "magnon_bandwidth_meV": 27, "fastest_magnon_speed_km_per_s": 17, "slowest_magnon_speed_km_per_s": 0.61, "mean_spins_with_what_they_induce_μB": {"Fe": 3.95}, "chief_couplings": [{"pair": "Fe–Fe", "distance_Å": 4.2, "neighbours": 2, "spins": "opposed", "J_meV": -25.6}, {"pair": "Fe–Fe", "distance_Å": 8.41, "neighbours": 2, "spins": "parallel", "J_meV": 0.6}]}, "structure": {"cell": {"a": 8.453, "c": 4.204}, "sites": [["Mg", "2e", 0, 0.5, 0.5], ["Mg", "4k", 0.25, 0.25, 0.5], ["Mg", "4l", 0.2496, 0, 0], ["Mg", "4n", 0.2472, 0.5, 0], ["Zn", "1b", 0, 0, 0.5], ["Fe", "1d", 0.5, 0.5, 0.5], ["O", "1a", 0, 0, 0], ["O", "1c", 0.5, 0.5, 0], ["O", "2f", 0, 0.5, 0], ["O", "4j", 0.2502, 0.2502, 0], ["O", "4m", 0.2523, 0, 0.5], ["O", "4o", 0.244, 0.5, 0.5]], "relaxed_in": "r²SCAN+U (U = 2.5 eV on Fe)", "starting_structure": "a calculated one from the Materials Project"}, "ground_state": {"method": "r²SCAN+U", "program": "dft", "energy_above_hull_meV_per_atom": 10, "magnetic_order": "antiferromagnetic"}, "notes_on_the_results": {"notes": ["In this calculation it is an insulator.", "All of one atom's couplings add up to: Fe +52.4 meV. In such a sum each counts as positive where it favours this order. The model fades them out between 7 and 14 Å, and each sum is of the faded ones, though the chief couplings are given whole. In the model, parallel spins lie 51 meV per spin above this order, with the structure held.", "In the model this order is stable against every small turn, so no spiral, canting or other order lies lower.", "In a classical Monte Carlo (UppASD) it orders at 10 K, against 203 K in mean field. Its couplings of over a twentieth of the strongest join the spins only into chains. The Monte Carlo's figure then rests on what little holds the order together, and on the shape of the sample that was simulated, so it isn't given as a value. Whether and where the real crystal orders would also depend on quantum fluctuations and on the anisotropy, which is left out.", "The response is on a k-mesh of 36 points, with a smearing of 0.05 eV.", "For Cr, Mn, Fe and Ni, r²SCAN's couplings are usually too strong (judging by Alaei et al., arXiv:2504.15764). Classical spins order too low, which partly hides that in the temperature.", "The remaining notes are on the crystal's structure and ground state.", "The lowest calculated mixture of competing phases rests on the fitted energy of Fe, with which that metal's compounds are usually off by 0.1 eV for each of its atoms, and seldom by over 0.3. Alloys and other metal-rich compounds of Fe are left out in r²SCAN+U, and one of them might lower the mixture."]}, "run_times": {"this_property": ["r²SCAN single point (64 atoms, 36 k-points, spin-polarised, light settings): 40 s on 16 vCPUs (AMD EPYC).", "r²SCAN single point with exchange couplings (64 atoms, 36 k-points, spin-polarised): 5.0 min on 16 vCPUs (Intel Xeon).", "UppASD, classical Heisenberg Monte Carlo temperature scan with the model's ground state and spin waves (2 spins and 38 couplings per cell, supercells of some thousands of spins): 2.5 min on 2 vCPUs (AMD EPYC).", "Together these used 95 vCPU-minutes."]}}